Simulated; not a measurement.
{"formula": "C8H5NO6", "space_group": "C2/c", "property": "orbital make-up of the electronic states", "method": {"name": "r²SCAN+rVV10, with Löwdin's projections of the states", "program": "our DFT code", "known_error": "In our tests on 61 crystals, our DFT code and VASP agreed within 0.05 eV on a centre and 1 point on a share nine times in ten, but another choice of orbitals often changes a share by 10 to 60% of itself, and typically moves a centre by 0.1 eV, or by 0.3 for an early metal's d and 0.7 for a metal's p."}, "notes": ["Our DFT code projects the states on free atoms' orbitals, made orthogonal by Löwdin's method, and our own script averages over energy, so counts and shares are approximate.", "A shell's centre is the mean energy of the middle 80% of its filled states, over all its element's atoms, and its marks are the means around their 10% and 90% points. Its count includes its share of the bonds, so a formally empty shell has one too.", "Energies are from the valence-band top, and states are counted down to −12 eV. A shell may have gaps between its marks, so its centre is a mean and needn't be a level. Weight in a distant band can pull a mark far out, and the centre too.", "The shares of the highest filled and the lowest empty state are means over any states that are degenerate with them. Those within 0.3 eV can differ, since a flatter band nearby can outweigh that state.", "The rest of the states lies in shells that aren't named, such as most elements' outer s, or in no orbital, as between the atoms.", "The remaining notes are on the crystal's structure and ground state.", "In a crystal of molecules, the gap in r²SCAN+rVV10 was typically 35 to 45% narrower than by G₀W₀ in our tests."], "caution": "Some of these results are doubtful; see the notes after them.", "structure": {"cell": {"a": 5.389, "b": 14.28, "c": 10.939, "beta": 100.2}, "sites": [["C", "4e", 0, 0.0669, 0.25], ["C", "4e", 0, 0.2604, 0.25], ["C", "8f", 0.1475, 0.2119, 0.1797], ["C", "8f", 0.148, 0.1141, 0.1776], ["C", "8f", 0.1976, 0.437, 0.9004], ["H", "4e", 0, 0.3361, 0.25], ["H", "8f", 0.0606, 0.4228, 0.5022], ["H", "8f", 0.2638, 0.2496, 0.1253], ["O", "8f", 0.0349, 0.3841, 0.9437], ["O", "8f", 0.1703, 0.075, 0.8196], ["O", "8f", 0.2231, 0.4784, 0.4205], ["N", "4e", 0, 0.9636, 0.25]], "relaxed_in": "r²SCAN+rVV10", "starting_structure": "a measured one from the Crystallography Open Database"}, "values": {"filled_shells": {"C 2p": {"electrons_per_atom": 2.5, "centre_eV": -4.42, "lower_mark_eV": -9.2, "upper_mark_eV": -0.5}, "H 1s": {"electrons_per_atom": 0.6, "centre_eV": -5.66, "lower_mark_eV": -10.1, "upper_mark_eV": -2.8}, "O 2p": {"electrons_per_atom": 4.5, "centre_eV": -3.34, "lower_mark_eV": -7.9, "upper_mark_eV": -0.6}, "N 2p": {"electrons_per_atom": 1.8, "centre_eV": -7.24, "lower_mark_eV": -8.8, "upper_mark_eV": -5.6}}, "shares_within_0.3_eV_of_the_valence_band_top_percent": {"C 2p": 59, "O 2p": 40, "the rest": 1}, "shares_within_0.3_eV_of_the_conduction_band_bottom_percent": {"O 2p": 47, "N 2p": 30, "C 2p": 19, "the rest": 4}, "shares_of_the_highest_filled_state_percent": {"C 2p": 58, "O 2p": 42, "the rest": 1}, "shares_of_the_lowest_empty_state_percent": {"O 2p": 51, "N 2p": 33, "C 2p": 10, "H 1s": 1, "the rest": 5}}, "ground_state": {"method": "r²SCAN+rVV10", "program": "our DFT code", "energy_above_hull_meV_per_atom": 345, "magnetic_order": "none"}, "notes_on_the_results": {"notes": ["What a shell has below the lowest energy that is counted, as in the 2s bands of N, O and F, is left out, so its count can be short. That limit may run through a band here, so the marks and centres of H 1s may depend on it."]}, "run_times": {"this_property": ["Our DFT code, r²SCAN+rVV10 single point with density of states (40 atoms, 75 k-points, 726-point k-mesh for the density of states): 74 s on 16 vCPUs (Intel Xeon)."]}}